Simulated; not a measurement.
{"formula": "BaGa4O7", "space_group": "P6_3/m", "property": "surface energy and band edges", "of": {"face": "(1 0 -1 0)", "termination": "BaGa2O4, with Ga4O6 at 1.51 Å beneath it as cut"}, "method": {"name": "r²SCAN on a slab, with HSE06 for the band edges that are marked so", "program": "dft", "known_error": "In our tests on ten faces, ionisation energies were on average 0.4 eV off in HSE06 and 0.8 in r²SCAN, and up to 1.1 and 1.7 too low (MgO), and seven faces' affinities 0.3 and 0.4 eV off on average, and up to 0.9 and 1.2; the surface energy is untested."}, "notes": ["The band edges are the crystal's own, and leave out the face's states in the gap.", "The cut breaks 11.5 Ga–O (1.96 to 2.02 Å) and 8.6 Ba–O (2.83 to 2.93 Å) bonds per nm², for the two new faces together.", "The slab is bare and stoichiometric. A learned potential (PET-OMat) chose its cut and starting positions, from which r²SCAN relaxed it, with its middle held. A reconstruction may have been missed.", "The remaining notes are on the crystal's structure and ground state.", "The gap in r²SCAN is typically 20 to 30% too narrow, by our tests."], "caution": "The crystal's structure or ground state is in some doubt; see the notes after the results.", "values": {"surface_energy_J_per_m2": 1.13, "ionisation_energy_eV": 6.61, "electron_affinity_eV": 2.79, "ionisation_energy_hse06_eV": 7.34, "electron_affinity_hse06_eV": 2.44, "gap_at_face_eV": 3.38, "filled_surface_states_above_valence_top_eV": 0.43, "tensile_surface_stress_averaged_over_directions_N_per_m": 1.0, "outer_atoms_move_out_from_slab_middle_A": {"Ba": -0.03, "Ga": -0.26, "O": 0.06}}, "structure": {"cell": {"a": 5.08, "c": 13.707}, "sites": [["Ba", "2c", "1/3", "2/3", 0.25], ["Ga", "4e", 0, 0, 0.115], ["Ga", "4f", "1/3", "2/3", 0.5067], ["O", "2a", 0, 0, 0.25], ["O", "12i", 0.0076, 0.3557, 0.081]], "relaxed_in": "r²SCAN", "starting_structure": "a guess, made by putting other elements into another crystal's structure, and relaxing or resizing it with learned potentials", "slab": {"atoms": 120, "thickness_A": 22.0, "surface_cell": {"a": 5.08, "b": 13.71, "gamma": 90.0}}}, "ground_state": {"method": "r²SCAN", "program": "dft", "energy_above_hull_meV_per_atom": 0, "magnetic_order": "none"}, "notes_on_the_results": {"notes": ["The remaining notes are on the crystal's structure and ground state.", "Learned potentials relaxed some other structures of this formula and put them higher, and DFT didn't calculate them, so one may still be lower."]}, "run_times": {"this_property": ["The learned potential PET-OMat, first guess at the structure, which DFT may not use (24 atoms): 9 s on 4 vCPUs (Intel Xeon).", "The learned potential PET-OMat, screening and relaxations of candidate slabs, 4 runs: from 57 s (at most 128 atoms, 1 face) to 6.2 min (at most 128 atoms, 11 faces) on 16 vCPUs, summing to 13 min.", "r²SCAN relaxation in a fixed cell, 8 runs (cell with vacuum): from 11 s (24 atoms, 16 k-points, 5 steps) to 2.1 min (120 atoms, 8 k-points, 6 steps) on 16 vCPUs, summing to 7.7 min.", "r²SCAN single point, 11 runs (cell with vacuum): from 10 s (48 atoms, 16 k-points) to 67 s (120 atoms, 8 k-points) on 16 vCPUs, summing to 6.0 min.", "r²SCAN single point, 5 runs (24 atoms): from 12 s (32 k-points) to 30 s (48 k-points) on 4 vCPUs (AMD EPYC), summing to 1.7 min.", "r²SCAN single point with band energies, 4 runs (cell with vacuum): from 23 s (48 atoms, 16 k-points, bands at 14 k-points) to 2.7 min (120 atoms, 8 k-points, bands at 22 k-points) on 16 vCPUs (AMD EPYC), summing to 7.6 min.", "r²SCAN single point with band energies (24 atoms, 32 k-points, bands at 1 k-point): 12 s on 4 vCPUs (AMD EPYC).", "HSE06 single point with band energies (24 atoms, 32 k-points, bands at 1 k-point): 26 s on 16 vCPUs (AMD EPYC).", "HSE06 single point, 4 runs (cell with vacuum): from 24 s (24 atoms, 9 k-points) to 1.8 min (72 atoms, 3 k-points) on 16 vCPUs (AMD EPYC), summing to 4.2 min.", "Together these used 11 vCPU-hours.", "These runs were for 4 cuts of its faces together."]}}